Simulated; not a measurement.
{"formula": "SmPdIn", "space_group": "P-62m", "property": "electric field gradients and quadrupole couplings", "method": {"name": "r²SCAN", "program": "our DFT code", "known_error": "In our tests on 74 crystals, 83 quadrupole couplings of various elements lay typically 10% from the measured ones, and within 25% four times in five, though small ones can be far off."}, "notes": ["The gradients are for atoms at rest. Vzz is the tensor's principal value of largest size. A coupling is the size of eQVzz/h, for the isotope's tabulated quadrupole moment Q (Stone, IAEA, INDC(NDS)-0833, 2021). A site's number counts its element's sites in the structure's order.", "Spin–orbit coupling is left out, which can move the gradients at and beside In. In our tests it moved some heavy elements' by next to nothing, and Bi's in Bi₂Se₃ by over half.", "In our tests on five metals of lanthanides with 4f in the core, each relaxed in both codes, our DFT code's and VASP's gradients at atoms other than the lanthanide and Pt differed by up to a quarter, and small ones and their asymmetries by more.", "Any hyperfine field from the 4f moments of Sm is left out.", "The remaining notes are on the crystal's structure and ground state.", "Sm is calculated as trivalent, with its 4f electrons held in the core, so their moment and levels are left out. Its PAW file is pslibrary's, regenerated with an added f projector that was set by agreement with VASP."], "caution": "Some of these results are doubtful; see the notes after them.", "structure": {"cell": {"a": 7.754, "c": 3.892}, "sites": [["Sm", "3f", 0.4101, 0, 0], ["Pd", "1a", 0, 0, 0], ["Pd", "2d", "1/3", "2/3", 0.5], ["In", "3g", 0.7443, 0, 0.5]], "relaxed_in": "r²SCAN", "starting_structure": "a calculated one from the Materials Project"}, "values": {"sites": {"Sm": {"Vzz_1e21_V_per_m2": null}, "Pd1": {"Vzz_1e21_V_per_m2": 3.91, "asymmetry": 0.0, "isotope": "105Pd", "quadrupole_coupling_size_MHz": 62.3, "highest_NQR_line_MHz": 18.7}, "Pd2": {"Vzz_1e21_V_per_m2": 16.5, "asymmetry": 0.0, "isotope": "105Pd", "quadrupole_coupling_size_MHz": 263, "highest_NQR_line_MHz": 79.0}, "In": {"Vzz_1e21_V_per_m2": -4.94, "asymmetry": 0.12, "Vzz_axis": "at right angles to c", "isotope": "115In", "quadrupole_coupling_size_MHz": 92.2, "highest_NQR_line_MHz": 15.3}}}, "ground_state": {"method": "r²SCAN", "program": "our DFT code", "energy_above_hull_meV_per_atom": 0, "magnetic_order_without_4f_moments": "none"}, "notes_on_the_results": {"notes": ["In 10²¹ V/m², Vzz comes out as −3.2 (asymmetry 0.56) at Sm. That isn't given as a value, since the 4f electrons are frozen as a round shell, which leaves out their own gradient.", "Among the atoms of In, Vzz lies along 3 different directions.", "By Löwdin's projections, In's p orbital along the axis of Vzz holds 0.85 electrons, and the two across it 0.74 each on average. These counts move charge from anions to cations, so they compare only between sites with like neighbours, and to about 0.03 electron. In our tests an imbalance of under 0.2 electron followed the gradient poorly.", "The gradient at Pd1 and Pd2 is what is left of large parts that cancel. In our repeats of gradients over 0.3 × 10²¹ V/m² that passed our other checks, our DFT code's and VASP's sizes differed by over a quarter at 3 of 36 sites of Pd and 12 of 55 of Pt.", "At Pd1 and Pd2, a coarser mesh of k-points may change the gradient by up to a quarter, or by 0.04 × 10²¹ V/m² where it is small.", "The remaining notes are on the crystal's structure and ground state.", "Learned potentials relaxed some other structures of this formula and put them higher, and DFT didn't calculate them, so one may still be lower."]}, "run_times": {"this_property": ["Our DFT code, r²SCAN single point with electric field gradients (9 atoms, 2,541 k-points): 26 s on 16 vCPUs (AMD EPYC).", "Our DFT code, r²SCAN single point with electric field gradients (9 atoms, 1,024 k-points): 39 s on 4 vCPUs (AMD EPYC).", "Our DFT code, r²SCAN single point (9 atoms, 637 k-points): 33 s on 4 vCPUs (AMD EPYC).", "Together these used 12 vCPU-minutes."]}}